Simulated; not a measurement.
{"formula": "CuC6N2H4SCl", "space_group": "Ima2", "property": "band gap under pressure", "method": {"name": "r²SCAN+rVV10, from cells of slightly less and more volume with the shape and atoms relaxed, at 0 K", "program": "dft", "known_error": "In our tests of r²SCAN on nine mostly stiff crystals without moments, the gap's dE/d ln V was on average 1.0 eV from the measured one and its dE/dP 7 meV per GPa, though a soft crystal's error per GPa can be many times that."}, "notes": ["Its molecules, chains or layers are only weakly bound to one another, so the modulus, and any slope per GPa, is rough.", "The remaining notes are on the crystal's structure and ground state.", "r²SCAN binds monovalent Cu in halides too weakly against divalent Cu and the metal, by 0.3 to 0.5 eV for each Cu atom in our tests against measurement. So it makes the real CuCl, CuBr and CuI unstable, and halides with less Cu too stable.", "r²SCAN+rVV10 puts Cu's and Ag's filled d levels too high, so such a compound's gap is typically 0.6 to 1.1 eV too narrow, and can close."], "caution": "Some of these results are doubtful; see the notes after them.", "structure": {"cell": {"a": 12.108, "b": 3.728, "c": 15.456}, "sites": [["Cu", "4a", 0, 0, 0], ["C", "8c", 0.1323, 0.2376, 0.3085], ["C", "8c", 0.191, 0.1227, 0.8794], ["C", "8c", 0.1914, 0.0973, 0.2408], ["N", "8c", 0.1474, 0.5238, 0.4518], ["H", "8c", 0.043, 0.2559, 0.8082], ["H", "8c", 0.1472, -0.0135, 0.186], ["S", "4b", 0.25, 0.6522, 0.5137], ["Cl", "4a", 0, 0, 0.5948]], "relaxed_in": "r²SCAN+rVV10", "starting_structure": "a measured one from the Crystallography Open Database"}, "values": {"gap_slope_with_pressure_meV_per_GPa": -31.0, "gap_slope_with_log_volume_eV": 0.59, "least_direct_gap_slope_with_log_volume_eV": 0.63, "hydrostatic_bulk_modulus_GPa": 19.1}, "ground_state": {"method": "r²SCAN+rVV10", "program": "dft", "energy_above_hull_meV_per_atom": 294, "band_gap_eV": 0.82, "magnetic_order": "none"}, "notes_on_the_results": {"notes": ["With 2% less and more volume (steps of 0.02 in ln V), and the shape and atoms relaxed, the pressure changes by +0.41 and −0.35 GPa, which is a bulk modulus of 19.1 GPa. Each 1% of volume changes a by 0.08%, b by 0.49% and c by 0.43%.", "The r²SCAN+rVV10 gap changes by −11 meV when squeezed and by +12 meV when stretched, so dE/d ln V is 0.59 eV and dE/dP is −31.0 meV per GPa.", "The least direct gap changes by −12 meV when squeezed and by +13 meV when stretched, so its dE/d ln V is 0.63 eV and its dE/dP is −32.7 meV per GPa.", "A slope of under 1 eV in the volume is within the method's error, so even its sign is unsure.", "The remaining notes are on the crystal's structure and ground state.", "Its volume ends 6% smaller than in the measured structure from which it began. The calculation leaves out thermal and zero-point expansion."]}, "run_times": {"this_property": ["r²SCAN+rVV10 relaxation in a fixed cell, 8 runs (30 atoms, 144 k-points): from 14 s (1 step) to 37 s (5 steps) on 16 vCPUs (AMD EPYC), summing to 3.8 min.", "r²SCAN+rVV10 single point with band energies, 3 runs (30 atoms, 81 k-points): from 11 s (bands at 49 k-points) to 17 s (bands at 50 k-points) on 16 vCPUs (AMD EPYC), summing to 44 s.", "Together these used 73 vCPU-minutes."]}}